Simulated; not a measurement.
{"formula": "SrFeAl4", "space_group": "Pmma", "property": "altermagnetism and spin splitting", "method": {"name": "r²SCAN", "program": "dft", "known_error": "Its classing of a given order agreed with a second analysis for all 137 antiferromagnets in our tests, so it is as sure as the calculated order and structure."}, "notes": ["The remaining notes are on the crystal's structure and ground state.", "r²SCAN puts the magnetic metals Cr, Fe and Co too low in energy beside many of their compounds, so one that has been made can seem unstable, most of all where that element is among its competing phases.", "r²SCAN can give a metal moments that are too large, or that the real one lacks, and can choose the wrong order."], "values": {"is_altermagnet": false, "largest_spin_moment_within_a_sphere_μB": 1.64}, "structure": {"cell": {"a": 7.909, "b": 3.949, "c": 7.438}, "sites": [["Sr", "2e", 0.25, 0, 0.397], ["Fe", "2e", 0.25, 0, 0.8294], ["Al", "2a", 0, 0, 0], ["Al", "2f", 0.25, 0.5, 0.0513], ["Al", "4j", 0.0712, 0.5, 0.7312]], "relaxed_in": "r²SCAN", "starting_structure": "a calculated one from the Alexandria database"}, "ground_state": {"method": "r²SCAN", "program": "dft", "energy_above_hull_meV_per_atom": 50, "magnetic_order": "antiferromagnetic"}, "notes_on_the_results": {"notes": ["In the calculated order, spins are parallel out to 3.95 Å, and opposed in all of the Fe–Fe pairs at 4.70 Å and in all at 6.14 Å. The real crystal's pattern can be another.", "It isn't an altermagnet, since a translation takes one spin's atoms to the other's, which makes the two spins' bands the same at every k-point. None of the orders that were searched is one."]}}